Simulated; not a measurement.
{"formula": "CaSbAsO6", "space_group": "P-31c", "property": "relaxed structure and formation energy", "method": {"name": "r²SCAN", "program": "dft", "known_error": "On oxides and halides in our tests, it missed measured formation enthalpies by 0.07 eV per atom and volumes by 1% on average. Its competing phases and elements may have used one too. Put on one zero, their energies agreed within 0.13 meV per atom in nine of ten, but about one magnetic run in fifty ended in another state."}, "notes": ["A learned potential took the relaxation's first steps, and DFT finished it. No distortion of lower symmetry was looked for, except any that an order of spins or orbitals brings, so the crystal may be unstable against one.", "The values with spin–orbit coupling rest on a further run, with no atom moved. All the others leave it out.", "The hull is built from a list of measured and predicted phases of these elements, in the same method. Most of those were relaxed by a learned potential and then loosely by DFT, which in a few left the potential's cell as it was.", "Our list of phases has no other structure of this formula, so none was compared.", "The gap in r²SCAN is typically 20 to 30% too narrow, by our tests."], "structure": {"cell": {"a": 5.058, "c": 10.092}, "sites": [["Ca", "2b", 0, 0, 0], ["Sb", "2c", "1/3", "2/3", 0.25], ["As", "2d", "2/3", "1/3", 0.25], ["O", "12i", 0.021, 0.3829, 0.6453]], "relaxed_in": "r²SCAN", "before_relaxation": {"source": "a calculated one from the Alexandria database", "space_group": "P-31c", "cell": {"a": 5.127, "c": 10.212}, "sites": [["Ca", "2b", 0, 0, 0], ["Sb", "2c", "1/3", "2/3", 0.25], ["As", "2d", "2/3", "1/3", 0.25], ["O", "12i", 0.0201, 0.3827, 0.6445]]}}, "values": {"formation_energy_eV_per_atom": -1.987, "energy_above_hull_meV_per_atom": 15, "cohesive_energy_eV_per_atom": 4.71, "band_gap_eV": 3.92, "gap_is_direct": false, "least_direct_gap_eV": 4.06, "density_g_per_cm3": 4.94, "volume_Å3_per_atom": 12.42, "magnetic_order": "none", "formation_energy_with_spin_orbit_eV_per_atom": -1.983, "band_gap_with_spin_orbit_eV": 3.93, "least_direct_gap_with_spin_orbit_eV": 4.06, "dimensions_of_bonding": 3, "is_polar": false, "nearest_neighbours_Å": {"As–O": 1.85, "Sb–O": 1.99, "Ca–O": 2.39}, "neighbours": {"Ca": "6 O at 2.39 Å [CaO₆ octahedron, angles 86 to 94°]", "Sb": "6 O at 1.99 Å [SbO₆ octahedron, angles 77 to 95°]", "As": "6 O at 1.85 Å [AsO₆ octahedron, angles 84 to 95°]", "O": "1 As at 1.85 Å, 1 Sb at 1.99 Å (As–O–Sb 99°) and 1 Ca at 2.39 Å"}, "shortest_distances_of_other_pairs_Å": {"Ca–Sb": 3.86}, "lowest_mixture_of_other_formulas": [{"formula": "CaAs2O6", "space_group": "P-31m", "share_of_atoms": 0.5, "formation_energy_eV_per_atom": -1.935, "structure_is_from": "the Materials Project"}, {"formula": "CaSb2O6", "space_group": "P-31m", "share_of_atoms": 0.5, "formation_energy_eV_per_atom": -2.07, "structure_is_from": "the Materials Project"}], "energy_above_that_mixture_meV_per_atom": 15}, "notes_on_the_results": {"notes": ["Through its 6 O, Ca shares corners with 6 Sb and 6 As. Through its 6 O, Sb shares edges with 3 As, and corners with 6 Ca. Through its 6 O, As shares edges with 3 Sb, and corners with 6 Ca.", "The formation energy is relative to fcc Ca, rhombohedral Sb, black As (not its usual form) and O₂ molecules.", "No moments survive from a start with parallel spins.", "The band gap is indirect, from a point near k = (0.34, 0.31, 0.48) to Γ. The least direct gap lies at Γ. Here k is in the reciprocal axes of the conventional cell."]}, "run_times": {"relaxation_and_ground_state": ["The learned potential PET-MAD, first guess at the structure, which DFT may not use (18 atoms): 12 s on 4 vCPUs (Intel Xeon).", "r²SCAN single point, 3 runs (18 atoms): from 7 s (32 k-points) to 15 s (256 k-points) on 4 vCPUs (AMD EPYC), summing to 35 s.", "r²SCAN relaxation (18 atoms, 48 k-points, 6 steps): 13 s on 4 vCPUs (AMD EPYC).", "r²SCAN single point with band energies, 3 runs (18 atoms, 48 k-points): from 11 s (bands at 15 k-points) to 16 s (bands at 21 k-points) on 4 vCPUs (AMD EPYC), summing to 43 s.", "r²SCAN+SOC single point with band energies (18 atoms, 32 k-points, bands at 10 k-points): 10 s on 16 vCPUs (AMD EPYC).", "Together these used 9.5 vCPU-minutes."]}}